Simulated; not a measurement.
{"formula": "Ca2Al2O5", "space_group": "Ima2", "property": "effective masses", "method": {"name": "r²SCAN without spin–orbit coupling or phonons, as the bare bands' conductivity masses, averaged over each edge's carriers at 300 K", "program": "The DFT code and BoltzTraP2 26.3.1", "known_error": "In our tests against HSE06 with spin–orbit coupling, r²SCAN's mean masses were 8% off for the electrons of 12 semiconductors and 13% off for the holes of nine, which were mostly too light."}, "notes": ["A carrier's mass is the harmonic mean over directions.", "The distance to the next band is the least at one k-point, among the states within 0.1 eV of the edge.", "Values are capped at 50 mₑ. A heavier mass is only rough, and the interpolation's noise can make it far too light.", "The remaining notes are on the crystal's structure and ground state.", "The measured crystal that matches it was made under high pressure, and may be only metastable at normal pressure.", "The gap in r²SCAN is typically 20 to 30% too narrow, by our tests."], "values": {"electron_mass_mₑ": 0.5, "electron_masses_by_direction_mₑ": {"along c": 0.48, "along b": 0.51, "along a": 0.52}, "electron_density_of_states_mass_mₑ": 0.49, "effective_density_of_conduction_states_at_300_K_per_cm3": 8.7e+18, "conduction_bottom_at": "Γ", "distance_to_the_next_conduction_band_eV": 1.66, "hole_mass_mₑ": 1.4, "hole_masses_by_direction_mₑ": {"along c": 0.68, "along b": 1.4, "along a": "over 50"}, "hole_density_of_states_mass_mₑ": 3.1, "effective_density_of_valence_states_at_300_K_per_cm3": 1.4e+20, "valence_top_at": "Γ", "distance_to_the_next_valence_band_eV": 0.4}, "structure": {"cell": {"a": 14.376, "b": 5.403, "c": 5.227}, "sites": [["Ca", "8c", 0.1073, 0.0245, 0], ["Al", "4a", 0, 0, 0.4937], ["Al", "4b", 0.25, 0.5745, 0.043], ["O", "4b", 0.25, 0.6364, 0.3795], ["O", "8c", 0.0103, 0.7477, 0.2448], ["O", "8c", 0.1412, 0.0561, 0.4794]], "relaxed_in": "r²SCAN", "starting_structure": "a measured one from the Crystallography Open Database"}, "ground_state": {"method": "r²SCAN", "program": "dft", "energy_above_hull_meV_per_atom": 0, "magnetic_order": "none"}, "notes_on_the_results": {"notes": ["Holes, whose edge lies at Γ: 0.68 mₑ along c, 1.36 along b and 10000 along a, with a harmonic mean of 1.36. Their density-of-states mass, with all bands and valleys, is 3.09 mₑ. At the edge's own wavevector, the next band lies 0.53 eV lower. Among the states within 0.1 eV of the edge, that vertical distance falls to about 0.40 eV."]}, "run_times": {"this_property": ["r²SCAN single point with band energies, 5 runs (18 atoms, 72 k-points): from 16 s (bands at 131 k-points) to 37 s (bands at 320 k-points) on 16 vCPUs (Intel Xeon), summing to 2.2 min.", "r²SCAN single point with band energies, 2 runs (18 atoms, 72 k-points): 12 s (bands at 1 k-point) and 14 s (bands at 4 k-points) on 4 vCPUs (Intel Xeon).", "BoltzTraP2, band interpolation and Boltzmann transport (18 atoms, 3 bands, 390 irreducible k-points): 21 s on 4 vCPUs (AMD EPYC).", "Together these used 39 vCPU-minutes."]}}